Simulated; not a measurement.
{"property": "capture of carriers at a defect's level", "host": "α-Al₂O₃", "formula": "Al2O3", "space_group": "R-3c", "defect": "F on a site of O next to Ge on a site of Al", "symbol": "F_O–Ge_Al", "level": "(+1/0)", "series": ["Capture at the levels of F_O–Ge_Al in α-Al₂O₃", "Capture at the (+1/0) level of F_O in α-Al₂O₃, alone and with a neighbouring defect", "Capture at the (+1/0) level of Ge_Al in α-Al₂O₃, alone and with a neighbouring defect"], "method": "Every value is calculated by DFT, and not measured, in our plane-wave PAW DFT code. Each is under its method's name: the screened hybrid HSE06; DD-r²SCAN, which is r²SCAN with a share of 1/ε∞ = 0.322 of unscreened exact exchange; the middle-range hybrid HISS; or plain r²SCAN, whose gap is too narrow. The cell has 190 sites, on r²SCAN's lattice, with one mean-value k-point and smooth cutoffs centred on 510 eV (HSE06 and HISS) and 570 eV (DD-r²SCAN and r²SCAN). Each charge's start came from a search of many sites, shapes and spins in r²SCAN and HSE06, on an earlier build. HSE06 relaxed those starts. To find two states that a downhill path joins, one charge's structure is then given the other charge and relaxed. Each method relaxed both states at those spins, and followed each along the line through the minima, with closed shells kept unpolarised. Lower electronic states were searched for at both minima's structures, and not at the other points. The points take a looser SCF tolerance than the default, which moved a test's energy by under 0.2 meV. Where the carrier leaves its orbital on the defect, the difference of the two curves is extended as a straight line. Levels have Kumagai and Oba's correction (Phys. Rev. B 89, 195205), and count from that method's own band edges. The ions beyond the cell are added, as a second vibration that a point charge displaces, to the relaxation energies, Huang–Rhys factors, light, barriers and cross-sections. Cross-sections follow Alkauskas, Yan and Van de Walle (Phys. Rev. B 90, 075202), on each method's anharmonic curves. All take HSE06's electron–phonon coupling with the bands within 26 meV of the edge, uncorrected for the cell's charge, and a point charge's Sommerfeld factor at HSE06's harmonic mean mass. That analysis is by our own code. There is no spin–orbit coupling, dispersion term, vibrational entropy or narrowing of the gap by vibrations.", "lab_check": {"result": "This kind missed most of the marks that were set before it was compared with measurements. Only its levels passed. The figures are HSE06's, mostly for Si, Ge and GaN, and no gate oxide or silicon nitride was checked.", "levels": "Passed in HSE06 and DD-r²SCAN, and missed in the other two. 55 of 57 were found, and missed by 0.13 eV on average (10% of the gap), and by up to 0.67. DD-r²SCAN's missed by 0.13, HISS's by 0.18 and r²SCAN's by 0.28. Differences within a host missed by 0.14 eV, which is 90% of their mean size, though those over 0.2 eV had the right sign in 93% of pairs. The only three in oxides (Ga₂O₃ and ZnO) were all about 0.4 eV too shallow (34 to 71% of their depth). HSE06's gaps of GaN and AlN are 8% too narrow, and the other hybrids' 5 to 16% too wide. Oxides' gaps may be further off.", "relaxation_energies": "Missed. 20 were too large by 0.17 eV on average (53% of the measured mean), as an offset and not a factor, and the other hybrids' were larger still. In GaN about 0.07 eV of that comes from how the measured ones are defined. Changes within a host were good to 28%, and those over 0.1 eV had the right sign in 96% of pairs. Ten phonon energies were 37% too low, largely as they leave out the ions beyond the cell.", "light": "Missed. All 16 energies were too low, by 0.45 eV on average (17%; DD-r²SCAN's missed by 12% and HISS's by 11%) and by up to 1.3 in ZnO, though changes over 0.2 eV within a host all had the right sign. Ten widths in GaN were within 11% on average, but their order was unreliable.", "cross_sections": "Missed badly. 30 of 44 got a value. The 16 that release under three times their relaxation energy were off by a median factor of 10, and by up to 10⁵. The other 14 were off by a median factor of about 6,000, and by up to 10¹⁰ or more, nearly all too low, as were all 7 at attractive centres.", "barriers": "Missed. The cross-sections' own had a value for only 11, which missed by 0.02 eV on average, or as much as their size. Of the 16 classical barriers on the curves, 8 were under 0.1 eV, and the rest were 0.12 to 2.3 eV. So a high barrier or a small cross-section here doesn't show that the real capture is slow."}, "known_error": "A random sample, of 69 levels of 25 defects, was repeated in HSE06 in a cell about twice as large, at one k-point. In gaps over 2 eV the levels moved by 0.3% of the gap on average, the relaxation energies by 1.5% of their mean and the barriers by 5% of theirs. In narrower gaps those were 1.3%, 7% and 27%, the last mostly in a few cases. Cross-sections typically moved under twofold, but at worst by over 10⁵ (in Ge). By the later, fuller set of those repeats, about one in nine distances between the minima, and one in seven Huang–Rhys factors, moved by 10% or more. Searching 26 crossings in all coordinates changed their barriers by about 20% of their mean, and lowered 5 by over 0.1 eV. In a small cell, VASP's HSE06 repeated 172 sums of the two relaxation energies to 0.3% of their mean in the wider gaps, and to 0.5% in the narrower. In one more it ended in another electronic state, and was 55% higher. A barrier that rests on an extended curve is rough. Searching 61 defects again, with three times the random moves, found a lower state at 7 of their 183 stable charges (4%).", "definitions": "Q is the mass-weighted distance along the straight line from the higher charge's minimum (x = 0) to the lower's (x = 1). A charge's relaxation energy is its energy at the other's structure above its own minimum. Its phonon energy is from the cell's curvature along Q about that minimum, and its Huang–Rhys factor counts the phonons in its relaxation. A barrier on the curves is the least classical energy at which the two states meet, with the carrier at its band's edge. Tunnelling or a crossing off the line can make a real activation energy far lower, and a repulsive centre's field adds to it. Marcus's is (released − λ)²/4λ, for the mean relaxation energy λ, where the two are within twofold. A capture is inverted if it releases more than the final charge's relaxation energy. Light's energies are vertical ones, between the level and that band's edge. They're given where they lie in the gap and both charges keep the carrier on the defect, and don't show that it glows. A width is at half height, for a Gaussian. It takes one vibration along the line for all those in the cell, and so is narrower than they would give wherever soft and stiff ones both take part. A cross-section is for direct capture by many phonons alone, into one final structure, and is the coefficient over √(3kT/m), with the density-of-states mass. It leaves out capture through excited or hydrogen-like states, other vibrations, Auger capture and light, so a real one can be far larger. The carrier is taken to be in its band, though many oxides trap holes by themselves. A host's atom between the sites, with an empty site beside it, has sometimes just swung aside by about 1 Å, with its bonds whole. A small v is a vacancy.", "notes_with_values_in_HSE06_unless_they_name_another_method": ["Some of these results are doubtful; see the notes after them."], "band_gap_eV": {"HSE06": 8.11, "DD-r²SCAN": 10.15, "HISS": 9.45, "r²SCAN": 7.15}, "level_above_valence_band_eV": {"HSE06": 4.35, "DD-r²SCAN": 5.53, "HISS": 5.02, "r²SCAN": 3.6}, "distance_between_the_minima_u½Å": {"HSE06": 2.41, "DD-r²SCAN": 2.47, "HISS": 2.46, "r²SCAN": 2.4}, "longest_move_of_an_atom_Å": {"HSE06": 0.21, "DD-r²SCAN": 0.22, "HISS": 0.22, "r²SCAN": 0.21}, "part_of_each_relaxation_energy_from_ions_beyond_the_cell_eV": 0.39, "states": [{"charge": 1, "net_spin_μB": 1, "structure_in_HSE06": "One Ge lies on a 6-fold site of Al, with 5 O at 1.88 to 2.12 Å and 1 F at 2.30 Å. Those two atoms are 2.30 Å apart.", "relaxation_energy_eV": {"HSE06": 1.71, "DD-r²SCAN": 1.84, "HISS": 1.85, "r²SCAN": 1.64}, "phonon_energy_meV": {"HSE06": 46, "DD-r²SCAN": 47, "HISS": 48, "r²SCAN": 45}, "Huang_Rhys_factor": {"HSE06": 32.0, "DD-r²SCAN": 34.0, "HISS": 34.0, "r²SCAN": 31.0}}, {"charge": 0, "net_spin_μB": 0, "structure_in_HSE06": "One Ge lies on a 6-fold site of Al, with 5 O at 1.96 to 2.35 Å and 1 F at 2.34 Å. One F lies 0.48 Å from a 4-fold site of O, with 3 Al at 1.79 to 2.09 Å and 1 O at 2.26 Å. Those two atoms are 2.34 Å apart.", "relaxation_energy_eV": {"HSE06": 1.84, "DD-r²SCAN": 1.98, "HISS": 2.0, "r²SCAN": 1.78}, "phonon_energy_meV": {"HSE06": 44, "DD-r²SCAN": 45, "HISS": 46, "r²SCAN": 44}, "Huang_Rhys_factor": {"HSE06": 36.0, "DD-r²SCAN": 39.0, "HISS": 39.0, "r²SCAN": 35.0}}], "electron_capture": {"reaction": "F_O–Ge_Al(+1) + e⁻ → F_O–Ge_Al(0)", "centre": "attractive", "energy_released_eV": {"HSE06": 3.77, "DD-r²SCAN": 4.62, "HISS": 4.42, "r²SCAN": 3.55}, "barrier_rests_on_an_extended_curve_in": "DD-r²SCAN", "Marcus's_barrier_eV": {"HSE06": 0.56, "DD-r²SCAN": 0.96, "HISS": 0.81, "r²SCAN": 0.49}, "emitted_light_eV": {"HSE06": 1.93, "DD-r²SCAN": 2.64, "HISS": 2.43, "r²SCAN": 1.77}, "its_width_at_0_K_eV": {"HSE06": 0.78, "DD-r²SCAN": 0.81, "HISS": 0.82, "r²SCAN": 0.76}, "absorbed_light_that_frees_the_carrier_eV": {"HSE06": 5.48, "DD-r²SCAN": 6.45, "HISS": 6.28, "r²SCAN": 5.2}, "doubts_on_the_cross_section": "An attractive centre often captures much faster through its hydrogen-like states.", "direct_multiphonon_cross_section_at_300_K_cm²": {"HSE06": 7.6e-18, "DD-r²SCAN": 7.9e-21, "HISS": 1.2e-19, "r²SCAN": 2.7e-17}, "its_range_among_the_hybrids_in_decades": 3.0, "in_HSE06": {"coupling_eV_per_u½Å": 0.085, "coupling_taken_at": "F_O–Ge_Al(0)", "Sommerfeld_factor_at_300_K": 10.0, "coefficient_at_300_K_cm³_per_s": 1.4e-10, "cross_section_cm²": {"150 K": 4e-18, "450 K": 2.4e-17}, "its_activation_energy_near_300_K_eV": 0.06}}, "hole_capture": {"reaction": "F_O–Ge_Al(0) + h⁺ → F_O–Ge_Al(+1)", "centre": "neutral", "energy_released_eV": {"HSE06": 4.35, "DD-r²SCAN": 5.53, "HISS": 5.02, "r²SCAN": 3.6}, "barrier_on_the_curves_eV": {"DD-r²SCAN": "over 2.5"}, "Marcus's_barrier_eV": {"HSE06": 0.93, "DD-r²SCAN": 1.72, "HISS": 1.25, "r²SCAN": 0.52}, "emitted_light_eV": {"HSE06": 2.64, "DD-r²SCAN": 3.7, "HISS": 3.17, "r²SCAN": 1.95}, "its_width_at_0_K_eV": {"HSE06": 0.72, "DD-r²SCAN": 0.74, "HISS": 0.74, "r²SCAN": 0.7}, "absorbed_light_that_frees_the_carrier_eV": {"HSE06": 6.18, "DD-r²SCAN": 7.51, "HISS": 7.02, "r²SCAN": 5.38}, "direct_multiphonon_cross_section_at_300_K_cm²": {"HSE06": 2.2e-24, "DD-r²SCAN": "under 1e-24", "HISS": "under 1e-24", "r²SCAN": 1.1e-20}, "in_HSE06": {"coupling_eV_per_u½Å": 0.021, "coupling_taken_at": "F_O–Ge_Al(+1)", "Sommerfeld_factor_at_300_K": 1.0, "coefficient_at_300_K_cm³_per_s": 1.8e-17, "cross_section_cm²": {"150 K": "under 1e-24", "450 K": 2.2e-23}, "its_activation_energy_near_300_K_eV": 0.11}}, "agreement_between_methods": {"the_level_lies": {"in the gap's upper half": "HSE06, DD-r²SCAN, HISS and r²SCAN"}, "the_lower_barrier_on_the_curves_is": {"the electron's": "HSE06, DD-r²SCAN, HISS and r²SCAN"}, "the_electron's_capture_is": {"inverted": "HSE06, DD-r²SCAN, HISS and r²SCAN"}, "the_hole's_capture_is": {"inverted": "HSE06, DD-r²SCAN, HISS and r²SCAN"}, "range_of_λ_among_the_hybrids_as_percent_of_its_mean": 8}, "atoms_in_HSE06": {"orbital_that_takes_the_carrier": "By Löwdin's projections at x = 0.5 and one k-point, which can make like atoms differ, it has 50% on Ge1 (mostly s), 10% on O3 (mostly p), 10% on O2 (mostly p), 7% on O5 (mostly p) and 7% on O4 (mostly p), and 1% on the half of the atoms that is furthest from the defect.", "bonds_and_near_distances_that_change_most_Å_from_+1_to_0": ["O5–Ge1 2.123 → 2.346", "O4–Ge1 2.086 → 2.302", "O1–Ge1 1.878 → 2.050", "O2–Ge1 1.888 → 1.961", "O3–Ge1 1.904 → 1.976", "O3–Al4 1.934 → 1.863"], "columns": "atom | place at x = 0, in Å from the defect's middle | move to x = 1, in Å | moments at x = 0 and 1, in μB | Bader charges likewise", "nearest_atoms": ["Ge1 | 0.55 0.90 -0.47 | -0.04 -0.05 0.21 | 0.42 0.00 | 1.98 1.43", "F1 | -0.55 -0.90 0.47 | -0.09 -0.15 0.00 | 0.08 0.00 | -0.94 -0.96", "Al1 | 0.52 -2.11 1.30 | 0.01 -0.01 -0.01 | 0.01 0.00 | 2.60 2.60", "O1 | 1.17 2.07 -1.79 | 0.00 -0.01 0.01 | 0.01 0.00 | -1.60 -1.64", "O2 | 2.23 0.69 0.36 | 0.13 0.00 0.01 | 0.11 0.00 | -1.58 -1.64", "O3 | -0.31 2.38 0.37 | -0.04 0.13 0.02 | 0.11 0.00 | -1.59 -1.65", "Al2 | -2.00 -0.66 1.76 | 0.00 -0.01 -0.02 | 0.00 0.00 | 2.59 2.59", "O4 | 1.23 -0.51 -1.85 | 0.04 -0.05 -0.07 | 0.08 0.00 | -1.63 -1.68", "Al3 | -2.01 -0.61 -1.03 | 0.03 0.02 -0.03 | 0.01 0.00 | 2.59 2.59", "O5 | -1.05 0.73 -1.86 | -0.07 -0.02 -0.09 | 0.09 0.00 | -1.63 -1.68", "O6 | -2.68 -1.88 0.37 | -0.05 -0.02 -0.01 | 0.00 0.00 | -1.72 -1.71", "Al4 | 0.46 3.54 1.72 | -0.01 0.02 -0.01 | 0.00 0.00 | 2.59 2.59"]}, "curves_in_HSE06": {"columns": "x | Q in u½Å | the cell's energy in eV above its own minimum, of F_O–Ge_Al(+1) | of F_O–Ge_Al(0). Brackets mark a point that the curve leaves out, as one charge's electrons are changing their state there or before it, and a dash one that wasn't obtained.", "points": ["-1.27 | -3.07 | 2.584 | (6.417)", "-0.94 | -2.27 | 1.405 | (5.074)", "-0.63 | -1.51 | 0.610 | 3.746", "-0.31 | -0.76 | 0.150 | 2.495", "0.00 | 0.00 | 0.000 | 1.441", "0.25 | 0.60 | 0.089 | 0.803", "0.50 | 1.21 | 0.348 | 0.352", "0.75 | 1.81 | 0.763 | 0.087", "1.00 | 2.41 | 1.317 | 0.000", "1.32 | 3.17 | 2.197 | 0.134", "1.67 | 4.04 | 3.397 | 0.590", "2.05 | 4.94 | 4.840 | 1.386", "2.46 | 5.93 | 6.559 | 2.583"]}, "host_crystal": {"primitive_cell_Å": ["-4.7596 0.0000 0.0000", "2.3798 -4.1219 0.0000", "-2.3798 1.3740 4.3321"], "supercell_matrix": [[-2, -3, -1], [0, 2, -1], [3, 0, -1]], "nearest_image_Å": 12.7, "means_over_directions_in_r²SCAN": {"optical_permittivity": 3.1, "static_permittivity": 10.1, "mean_longitudinal_optical_phonon_meV": 108}, "masses_of_one_band_and_valley_in_HSE06": {"electron": {"density_of_states": 0.38, "harmonic_mean": 0.38}, "hole": {"density_of_states": 2.1, "harmonic_mean": 0.9}}}, "notes_on_the_results": {"notes_with_values_in_HSE06_unless_they_name_another_method": ["F_O–Ge_Al(+1) is never the lowest charge (a negative U), by at least 0.27 eV: +2 and 0 are equal at 4.62 eV from the valence band's edge."]}, "run_times": ["HSE06 relaxation and search for lower electronic states in our DFT code, 3 runs (190 atoms): 19 to 30 s each on one H100.", "HSE06 in our DFT code: both charges' relaxations, the points of both curves, and the searches for lower electronic states (190 atoms): 139 s on one H100.", "HSE06 relaxation of the perfect supercell, and band edges in the primitive cell, in our DFT code (190 atoms): 22 s on one H200.", "HSE06 electron–phonon couplings with the band edges in our DFT code (190 atoms): 110 s on one H100.", "DD-r²SCAN in our DFT code: both charges' relaxations, the points of both curves, and the searches for lower electronic states (190 atoms): 192 s on one H100.", "DD-r²SCAN relaxation of the perfect supercell, and band edges in the primitive cell, in our DFT code (190 atoms): 15 s on one H100.", "HISS in our DFT code: both charges' relaxations, the points of both curves, and the searches for lower electronic states (190 atoms): 244 s on one H100.", "HISS relaxation of the perfect supercell, and band edges in the primitive cell, in our DFT code (190 atoms): 28 s on one H200.", "r²SCAN in our DFT code: both charges' relaxations, the points of both curves, and the searches for lower electronic states (190 atoms): 857 s on 32 vCPUs (AMD EPYC 9755).", "r²SCAN relaxation of the perfect supercell, and band edges in the primitive cell, in our DFT code (190 atoms): 20 s on 32 vCPUs (Intel Xeon)."]}